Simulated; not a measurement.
{"formula": "Y3TaO7", "space_group": "C222_1", "property": "point defect", "of": {"defect": "interstitial Ta"}, "method": {"name": "HSE06 supercell at one k-point, with the atoms held where r²SCAN left them after a search in PBEsol, and corrected for its size", "program": "VASP 6.6.1, with our DFT code for the band gap and the permittivities, and pydefect 0.10.1 for the correction", "known_error": "This sort of defect wasn't checked systematically, but donors' levels deeper than 0.1 eV were 0.3 eV from measured ones on average, and anion vacancies' 0.5 eV."}, "notes": ["Charges from +5 to −1 were calculated, in a supercell of 66 atoms whose images lie 9.8 Å apart. There, at one mean-value k-point, away from Γ, VASP relaxed 19 defect structures with PBEsol, and then, with r²SCAN, the best at each charge that the defect held. A relaxation stops, often at its first step in the second functional, once it is predicted to gain under 4 meV more in the first or 8 meV in the second, and that gain is counted. One that runs out of steps may have up to 50 meV left. The size correction (after Kumagai and Oba) uses a static permittivity of 22 to 24 by axis.", "Each charge's spin was chosen in PBEsol, at a k-point that splits degenerate levels, so a higher one may be the true one. Only its likeliest places were calculated, so a lower one may have been missed. Only the nearest neighbours are listed, so longer bonds may be left out.", "In such a compound of Ta, HSE06's gap may be too wide as well as too narrow, and the levels' depths err with it.", "The remaining notes are on the crystal's structure and ground state.", "In a wide-gap oxide of Ti, V, Nb, Ta, Mo or W, the gap in r²SCAN is typically 0 to 15% below the measured edge of absorption, by our tests."], "caution": "Some of these results are doubtful; see the notes after them.", "values": {"host_band_gap_eV": 5.15, "stable_charges": null, "transition_levels": [{"charges": "+5/+4", "above_valence_band_eV": 3.43, "below_conduction_band_eV": 1.72}, {"charges": "+4/+1", "above_valence_band_eV": null, "below_conduction_band_eV": null}, {"charges": "+1/-1", "above_valence_band_eV": 3.93, "below_conduction_band_eV": 1.22}]}, "structure": {"cell": {"a": 7.505, "b": 10.491, "c": 7.432}, "sites": [["Y", "4a", -0.0324, 0, 0], ["Y", "8c", 0.2328, 0.2675, 0.2579], ["Ta", "4a", 0.4982, 0, 0], ["O", "4b", 0, 0.1396, 0.25], ["O", "4b", 0, 0.433, 0.25], ["O", "4b", 0, 0.8712, 0.25], ["O", "8c", 0.1804, 0.3717, 0.5425], ["O", "8c", 0.2046, 0.3772, 0.9755]], "relaxed_in": "r²SCAN", "starting_structure": "a measured one from the Crystallography Open Database"}, "ground_state": {"method": "r²SCAN", "program": "our DFT code", "energy_above_hull_meV_per_atom": 0, "magnetic_order": "none"}, "notes_on_the_results": {"notes": ["VASP then ran HSE06 on seven of the defect's structures and on the perfect cell, with the atoms held. Those are the states that were stable in r²SCAN or might become so, and the hybrid hasn't tested any other charge. The valence-band top is the perfect cell's highest level, moved by r²SCAN's step from its k-point to the true top, and the gap of 5.1 eV is HSE06's by our DFT code. These values leave out spin–orbit coupling, which narrows the ground state's gap by 0.07 eV.", "The study in r²SCAN has these doubts. The closed shell at a charge of +3 came out unstable beside a stable open one, from whose structure it wasn't started. So a lower form or spin of it may have been missed, and its energy and levels aren't settled. The hybrid ran only on its structures, so a level beside a charge of +3 isn't settled here either.", "As the Fermi level rises through the gap, the defect's charge seems to go from +5 to +4, then +1, then −1. (+5/+4) lies 3.43 eV above the valence-band top and 1.72 eV below the conduction-band bottom. (+4/+1) isn't settled, and came out 3.52 eV above the valence-band top and 1.63 eV below the conduction-band bottom. It takes more than one electron at once (negative U), and there the charge +3 lies 0.13 eV higher and +2 lies 0.18 eV higher. (+1/−1) lies 3.93 eV above the valence-band top and 1.22 eV below the conduction-band bottom. It takes more than one electron at once, but there the charge 0 lies 0.02 eV higher, so near that a negative U isn't shown.", "Counting from the valence-band top, the study from r²SCAN's energies, in the same gap, has (+5/+4) at 3.45 eV; (+4/+1) at 3.50 eV; (+1/0) at 3.91 eV; (0/−1) at 3.95 eV. Not all of that study's levels are settled.", "At a charge of +4, with one unpaired electron and 65% of the atoms' spin on one Ta, it has 7 O at 2.00 to 2.24 Å, and one O atom has moved 0.9 Å towards it. At a charge of +1, it has 7 O at 2.06 to 2.32 Å. At a charge of +5, it has 7 O at 1.93 to 2.25 Å, and 2 O atoms have moved 0.8 to 0.9 Å towards it. At a charge of −1, it has 7 O at 2.11 to 2.36 Å and 1 Ta at 2.57 Å.", "Where Ta has a partly filled d or f shell, its levels are less sure, since its structures and spins are r²SCAN's, and a hybrid too can misplace such a shell. At a charge of +5 the correction for the cell's size is 2.8 eV. It takes the charge as a point, and hasn't been tested here at so high a charge, so what rests on that state is less sure than usual.", "Another form of this crystal is 1 meV per atom lower, so this one may be unstable to a distortion that this supercell can't hold."]}, "run_times": {"this_property": ["Our DFT code, r²SCAN single point (22 atoms, 36 k-points): 15 s on 4 vCPUs (AMD EPYC).", "Our DFT code, HSE06 single point with band energies (22 atoms, 3×3×3 k-mesh, bands at 4 k-points): 82 s on 16 vCPUs (AMD EPYC).", "Our DFT code, r²SCAN single point with band energies (22 atoms, 64 k-points, bands at 4 k-points): 20 s on 4 vCPUs (AMD EPYC).", "Our DFT code, r²SCAN DFPT Γ-point phonons, permittivity and Born charges with their ground state (22 atoms, 36 k-points, further k-points of its own for the field's response): 81 s on 16 vCPUs (AMD EPYC).", "pydefect, finite-size charge corrections, 29 runs: 2 to 3 s each on 4 vCPUs, summing to 72 s.", "Its runs, timed or not, include those on the perfect crystal, and the semilocal search for the defect's structures."]}}